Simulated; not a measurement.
{"formula": "Ca3Ni4Ga7", "space_group": "C2/m", "property": "optical response and colour of a metal", "method": {"name": "r²SCAN", "program": "dft", "known_error": "In our tests on 21 metals, its reflectance near 633 nm missed the measured one by 4 percentage points in the median, but by 19 to 28 in copper, TiN and AuAl₂, and in an earlier test by 38 in VN."}, "notes": ["The spectrum is that of independent particles, without local fields or spin–orbit coupling. The free electrons' damping isn't calculated, but taken as 0.1 eV. The transitions between bands are smeared by 0.1 eV, and their lifetimes, which would smooth peaks and dips, are left out.", "A reflectance is a flat surface's at normal incidence, and the colour is that of its mirror reflection in daylight. They and ε are means over polarisations. The film is free-standing and has that mean ε, and the sunlight is AM1.5G. The sphere is far smaller than the wavelength, and a value for a range is a mean over photon energy.", "The lowest plasmon is taken as the first energy at which ε₁ rises through zero with an ε₂ under 2, or under 5 if that zero is sharp. The strongest peak of energy loss can lie far higher. Over 8 eV ε₁ often grazes zero, so the plasmon can be many eV wide, and another zero could have counted. Its energy hasn't been tested against measurement."], "structure": {"cell": {"a": 15.141, "b": 4.137, "c": 9.036, "beta": 124.06}, "sites": [["Ca", "2a", 0, 0, 0], ["Ca", "4i", 0.3071, 0, 0.3017], ["Ni", "4i", 0.1175, 0, 0.8342], ["Ni", "4i", 0.3357, 0, 0.7054], ["Ga", "2c", 0, 0, 0.5], ["Ga", "4i", 0.1536, 0, 0.4184], ["Ga", "4i", 0.3194, 0, 0.9717], ["Ga", "4i", 0.4989, 0, 0.719]], "relaxed_in": "r²SCAN", "starting_structure": "a guess, made by putting other elements into a known structure and scaling its cell"}, "values": {"unscreened_plasma_energy_of_free_electrons_eV": 3.8, "least_unscreened_plasma_energy_over_polarisations_eV": 2.91, "polarisation_of_plasmon_and_onset": "in the direction in which the crystal conducts best", "lowest_plasmon_eV": 13.67, "interband_onset_eV": null, "reflectance_percent": {"450 nm": 56, "550 nm": 61, "633 nm": 63, "650 nm": 63}, "permittivity_at_633_nm": {"ε1": -8.1, "ε2": 20}, "interband_ε2": {"0.5 eV": 94, "0.75 eV": 64, "1 eV": 41, "1.25 eV": 31, "1.5 eV": 26, "2 eV": 19, "3 eV": 10, "5 eV": 6.4}, "plasmonic_quality_−ε1/ε2_at_633_nm": 0.4, "colour_CIELAB": {"L*": 82, "a*": 0, "b*": 4, "C*": 4}, "sunlight_absorbed_by_an_opaque_piece_percent": 35, "daylight_through_a_10_nm_film_percent": 24, "width_of_hyperbolic_range_eV": 0.0, "absorption_of_a_small_sphere_in_water_um2_per_um3": {"400 to 700 nm": 18, "700 to 1350 nm": 4.7}, "mean_interband_ε2_from_800_to_2500_nm": 48}, "ground_state": {"method": "r²SCAN", "program": "dft", "energy_above_hull_meV_per_atom": 87, "magnetic_order": "none"}, "notes_on_the_results": {"notes": ["The free electrons' plasma energy is 3.80 eV (4.8 along b, 3.4 nearly perpendicular to the bc plane and 2.9 at 4° from c). The plasmon is given for light polarised in the direction in which the crystal conducts best. With the transitions between bands, the lowest plasmon lies at 13.67 eV, where that polarisation's ε₁ rises through zero and ε₂, with the free electrons' part, is 0.52.", "For light polarised in the direction in which the crystal conducts best, the ε₂ of the transitions between bands is already over 1 at 0.3 eV, the lowest energy that is looked at, so no onset is given. A clear window, in which it stays under 1 just above the plasmon, is looked for only where the plasmon lies under 5 eV.", "At 633 nm, depending on the polarisation, the reflectance runs from 59 to 66%, a contrast of 8 points by the unrounded values.", "The absorption of a small sphere of it in water has no strong, clear peak between 0.5 and 5 eV, but rises to 84 μm² per μm³ by 5 eV. The sphere's plasmon needs ε₁ near −3.5 and a small ε₂.", "From 0.58 eV to 0.78 eV, ε₁ is negative for one polarisation and positive for another. But to count as hyperbolic it has to be larger in size than ε₂ in both, and no such range is 0.05 eV wide. Within that stretch it comes nearest at 0.69 eV, where ε is −53 + 67i along b and 2.4 + 75i at 11° from c."]}, "run_times": {"this_property": ["r²SCAN single point with independent-particle optics (14 atoms, 288 k-points, 204 bands, k·p interpolation between the k-points): 2.5 min on 16 vCPUs (Intel Xeon)."]}}